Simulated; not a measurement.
{"formula": "C7H6CoN4", "space_group": "C2/c", "property": "magnetic ground state among collinear orders", "method": {"name": "r²SCAN+rVV10", "program": "dft", "known_error": "On insulators without a U in our tests, it told rightly whether a magnet has a net moment or is an antiferromagnet in 124 of 135, missed measured ordered moments by 0.4 μB on average, and gave an order to 9 of 22 that really have none. Its competing phases and elements may have used one too. Put on one zero, their energies agreed within 0.13 meV per atom in nine of ten, but about one magnetic run in fifty ended in another state."}, "notes": ["The moments are spins alone, and a site's is that within a sphere whose radius is about 0.4 of its atom's shortest bond.", "Without a U, the gap in r²SCAN+rVV10 of a compound with moments on an open d shell can be several times too narrow."], "caution": "Some of these results are doubtful; see the notes after them.", "structure": {"cell": {"a": 9.562, "b": 14.054, "c": 6.977, "beta": 117.82}, "sites": [["Co", "4e", 0, 0.0191, 0.25], ["C", "4e", 0, 0.7175, 0.25], ["C", "8f", 0.1463, 0.3415, 0.8224], ["C", "8f", 0.2139, 0.4027, -0.0003], ["C", "8f", 0.2458, 0.3492, 0.7279], ["N", "8f", 0.1347, 0.0902, 0.1579], ["N", "8f", 0.1553, 0.0569, 0.9901], ["H", "8f", 0.0114, 0.2357, 0.8819], ["H", "8f", 0.1761, 0.4198, 0.1197], ["H", "8f", 0.2363, 0.3161, 0.5826]], "relaxed_in": "r²SCAN+rVV10", "starting_structure": "a measured one from the Crystallography Open Database"}, "values": {"magnetic_order": "antiferromagnetic", "kind_of_order_is_decided_in_this_method": true, "net_moment_μB_per_formula_unit": 0.0, "site_moments_μB": {"Co": [2.35, -2.35]}, "list_of_orders": [{"order": "spins opposed in all of the Co–Co pairs at 3.53 Å and half at 7.85 Å", "energy_meV_per_magnetic_atom": -10.9}, {"order": "spins opposed in all of the Co–Co pairs at 3.53 Å and none at 7.85 Å", "energy_meV_per_magnetic_atom": -10.7}, {"order": "the ground state's order (spins opposed in all of the Co–Co pairs at 3.53 Å and all at 7.85 Å)", "energy_meV_per_magnetic_atom": -10.7}, {"order": "spins opposed in half of the Co–Co pairs at 3.53 Å and all at 7.85 Å", "energy_meV_per_magnetic_atom": -5.6}, {"order": "parallel spins", "energy_meV_per_magnetic_atom": 0}]}, "ground_state": {"method": "r²SCAN+rVV10", "program": "dft", "energy_above_hull_meV_per_atom": 230}, "notes_on_the_results": {"notes": ["By their coarse meshes of k-points, the list's energies can be several meV off.", "Spins are opposed in all of the Co–Co pairs at 3.53 Å. The spins form alternating (001) layers, 3.1 Å apart.", "This is the lowest state found from ten collinear starts. The list's distances and energies, per Co, are from rougher runs with fewer k-points, on the structure relaxed from parallel spins. With the two compared states relaxed and with the full k-points, this state lies 10.8 meV per Co below parallel spins. The order that is lowest in the list has no final run to set against this one, so the pattern of the opposed spins is in doubt. The list leaves out further states, from −5.6 up."]}}